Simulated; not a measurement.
{"defect": "Y in place of Hf", "place": "2.6 Å from the electrode's outer plane at interface 1", "stack": "monoclinic HfO₂(010) between Mo(110) electrodes", "series": ["Y in place of the oxide's cation, in a stack of monoclinic HfO₂(010) between Mo(110) electrodes, by its depth", "Impurities in place of the oxide's cation at interface 1, in a stack of monoclinic HfO₂(010) between Mo(110) electrodes, by the element", "Y in place of the oxide's cation at the interface, for monoclinic HfO₂ between electrodes, by the electrode"], "model": "The clean cell has 243 atoms and an area of 107 Å², with sides of 10.6 and 10.2 Å. It repeats the electrode and the oxide with no vacuum, so it's a shorted capacitor with two interfaces, whose outer planes of metal are 21.0 Å apart. The electrode is 5 atomic planes of bcc Mo(110). It's strained by +2.5% and −1.0% in the plane, to fit the oxide, which has r²SCAN's lattice. The oxide has its exact formula, with no further oxygen for the electrode. From interface 1 to 2, its planes of 8 cations have 8, 16, 16, 16, 16, 16, 16 and 8 O atoms before, between and after them. The learned potential PET-MAD annealed its faces from 2200 K, with springs that kept the electrode whole and the layers from mixing. r²SCAN took the lowest of 3 such stacks, tried 14 local disturbances on it (none of the last round lowered it by over 0.06 eV), and relaxed its atoms and period. It is one model, and a real interface has many structures.", "method": "Plane-wave PAW DFT, with waves that fade out about a cutoff of 510 eV and end at 561, a shifted 2×2×1 k-mesh and 0.2 eV of Gaussian smearing, extrapolated to none. The meta-GGA r²SCAN relaxed all the atoms. The screened hybrid HSE06, the meta-GGA LAK and the GGA PBEsol are single points on its structures. Each functional's last run had a search for lower electronic states, and a free spin unless a note says otherwise. A hybrid gives the oxide the widest gap of these, and is the least suited to the metal. The learned potential PET-MAD relaxed 12 starts at this site. r²SCAN relaxed 2 of the resulting forms. Before r²SCAN's lowest form was chosen, another learned potential relaxed 64 distortions of the best so far, and r²SCAN relaxed 2 of the new forms that it gave. The lattice is the clean stack's. Every formation energy includes r²SCAN's step to a 4×4×1 mesh, which is −0.00 eV. The oxide's band edges are its bulk's in the same functional, lined up by the potential at its inner atoms. The cell is neutral, so any charge on the defect comes from the electrodes, whose Fermi level sets it. Every value is for this cell's 9.4 × 10¹³ defects per cm², with no correction to a lone defect. Inside the oxide that density favours smaller charges, lowers a positive defect's levels and raises a negative one's. No value has vibrations or temperature.", "known_errors": "Against 10 measured barriers for electrons, in stacks with stoichiometric interfaces, HSE06 was 1.34 eV off on average (42% of their size), mostly too low. That failed our check, as it did no better between like cases than predicting no change. Against 8 measured barriers for electrons, in stacks with oxidised interfaces, HSE06 was 0.80 eV off on average (25% of their size), mostly too low. That failed our check, as it did no better between like cases than predicting no change. A defect's shift of the barrier had the measured sign in 9 of 9 cases in HSE06, as a median over sites, though 7 of those medians were under 0.1 eV. No formation energy or size of a shift was checked. Where this model's barriers differ from a real gate's, a defect inside the oxide can take another charge there, and its energy differs by about its charge times that. In r²SCAN, doubling the cell's area (at one k-point) lowered the formation energies of charged defects inside the oxide by 0.07 to 0.21 eV in HfO₂ (four cases, averaging 3.5% of their mean size) and by 0.4 to 0.5 eV in SiO₂ (three, 23%). It moved two in amorphous Al₂O₃ by −0.1 and +0.7 eV, the second of which had rebuilt the small cell's glass, and two at an interface by up to 0.06 eV. A harder search, from other random starts, agreed within 0.02 eV in 22 of 23 sampled cases, and lowered one O vacancy in a glass by 1.4 eV (23%). Both used only PET-MAD. Further starts from another learned potential lowered 5 of 50 cases by over 0.1 eV, by a median of 0.4 eV (19%) and up to 4.8, and the method says whether this case had those. No search annealed, so a lower form can still be missed, above all in a glass.", "conventions": "A formation energy exchanges atoms with hcp Y and hcp Hf. A solid element has its r²SCAN structure and no spin, and a hybrid's energy for a metal is a doubtful zero. Edges and peaks count from the Fermi level, and the near atoms' places from the defect, with z rising through the oxide from interface 1 to 2. The barrier runs from the Fermi level to the oxide's conduction edge. The bands' shift fades towards a far electrode because the two are shorted. The barrier's shift follows that of the bands back to the nearer interface, and a positive one raises the electrode's effective work function. A peak is one in the density of Kohn–Sham states on the oxide's atoms near the defect, between −5 and +2.8 eV, and isn't a charge transition level. An orbital of both spins that lay wholly on those atoms would count as two states.", "the_site_in_the_clean_stack_in_r²SCAN": [{"atom": "Hf84", "bonds_angstrom": ["O 2.03", "O 2.07", "O 2.10", "O 2.11", "O 2.20", "Mo 3.41"], "bader_charge": 2.4}], "formation_energy_eV": {"HSE06": -0.42, "LAK": -0.26, "r²SCAN": -0.45, "PBEsol": -0.53}, "electron_barrier_of_the_clean_interface_eV": {"HSE06": 1.49, "LAK": 1.26, "r²SCAN": 1.12, "PBEsol": 0.87}, "shift_of_that_barrier_eV": {"HSE06": 0.1, "LAK": 0.09, "r²SCAN": 0.09, "PBEsol": 0.08}, "agreement_of_the_functionals": {"formation_energy": "the same sign in all, with a spread of 0.27 eV, or 65% of its mean size", "shift_of_the_barrier": "the same sign in all, with a spread of 0.02 eV, or 22% of its mean size"}, "relaxed_structure": {"r²SCAN": {"bonds_angstrom": {"Y244": {"O92": 2.15, "O80": 2.23, "O97": 2.25, "O100": 2.26, "O79": 2.32, "Mo65": 3.49}}, "new_bonds_between_host_atoms_angstrom": {"Mo73–O79": 2.41}, "largest_move_of_a_host_atom_angstrom": {"within 5 Å": 0.33, "beyond": 0.14}, "near_atoms_angstrom": {"Y244": [0.0, 0.0, 0.0], "O92": [0.21, -1.92, 0.95], "O80": [-1.77, -1.2, -0.62], "O97": [1.37, 1.0, 1.48], "O100": [-1.36, 0.98, 1.51], "O79": [1.75, 0.96, -1.19], "Mo61": [1.0, -0.28, -2.79], "Mo64": [-1.66, -0.87, -2.55], "Hf88": [-1.53, -2.92, 0.4], "Hf110": [0.09, 2.32, 2.53], "Mo65": [-1.44, 1.82, -2.61], "Hf91": [2.63, 2.28, 0.34], "O94": [-0.88, 3.31, 0.93], "O104": [-2.43, -1.75, 1.93], "Hf90": [-2.64, 2.39, 0.27], "Mo62": [1.08, 2.52, -2.5], "O105": [2.83, -1.7, 1.86]}}}, "other_minima_without_the_electronic_search": {"r²SCAN": [{"eV_higher": 0.25, "bonded_to": "five O and one Mo"}]}, "electrons": {"HSE06": {"oxide_edges_nearest_the_defect_in_the_clean_stack_eV": {"valence": -4.2, "conduction": 1.49}, "those_edges_as_the_layer_of_defects_shifts_them_eV": {"valence": -4.13, "conduction": 1.55}, "peaks_that_it_adds_in_that_gap": "none found", "bader_electrons_gained_by_the_electrode": -0.24, "bader_charges": {"Y244": 2.1, "O92": -1.37, "O80": -1.3, "O97": -1.4, "O100": -1.42, "O79": -1.34, "Mo65": -0.39}, "their_changes_from_the_clean_stack": {"O92": -0.01, "O80": 0.01, "O97": -0.01, "O100": 0.0, "O79": 0.01, "Mo65": -0.02}, "spin_on_the_near_atoms_muB": 0.0, "shift_of_the_oxide's_bands_eV_by_distance_from_that_interface": {"5 Å": 0.07, "8 Å": 0.06, "11 Å": 0.05, "14 Å": 0.04, "17 Å": 0.03}}, "LAK": {"oxide_edges_nearest_the_defect_in_the_clean_stack_eV": {"valence": -3.54, "conduction": 1.26}, "those_edges_as_the_layer_of_defects_shifts_them_eV": {"valence": -3.48, "conduction": 1.33}, "peaks_that_it_adds_in_that_gap": "none found", "bader_electrons_gained_by_the_electrode": -0.24, "bader_charges": {"Y244": 2.1, "O92": -1.38, "O80": -1.3, "O97": -1.4, "O100": -1.42, "O79": -1.35, "Mo65": -0.41}, "their_changes_from_the_clean_stack": {"O92": -0.01, "O80": 0.01, "O97": -0.01, "O100": 0.0, "O79": 0.0, "Mo65": -0.02}, "spin_on_the_near_atoms_muB": 0.0, "shift_of_the_oxide's_bands_eV_by_distance_from_that_interface": {"5 Å": 0.06, "8 Å": 0.06, "11 Å": 0.05, "14 Å": 0.03, "17 Å": 0.02}}, "r²SCAN": {"oxide_edges_nearest_the_defect_in_the_clean_stack_eV": {"valence": -3.47, "conduction": 1.12}, "those_edges_as_the_layer_of_defects_shifts_them_eV": {"valence": -3.41, "conduction": 1.18}, "peaks_that_it_adds_in_that_gap": "none found", "bader_electrons_gained_by_the_electrode": -0.21, "bader_charges": {"Y244": 2.08, "O92": -1.35, "O80": -1.27, "O97": -1.38, "O100": -1.4, "O79": -1.32, "Mo65": -0.38}, "their_changes_from_the_clean_stack": {"O92": -0.01, "O80": 0.01, "O97": -0.01, "O100": -0.01, "O79": 0.0, "Mo65": -0.02}, "spin_on_the_near_atoms_muB": 0.0, "shift_of_the_oxide's_bands_eV_by_distance_from_that_interface": {"5 Å": 0.06, "8 Å": 0.06, "11 Å": 0.05, "14 Å": 0.03, "17 Å": 0.02}}, "PBEsol": {"oxide_edges_nearest_the_defect_in_the_clean_stack_eV": {"valence": -3.1, "conduction": 0.87}, "those_edges_as_the_layer_of_defects_shifts_them_eV": {"valence": -3.05, "conduction": 0.93}, "peaks_that_it_adds_in_that_gap": "none found", "bader_electrons_gained_by_the_electrode": -0.19, "bader_charges": {"Y244": 1.99, "O92": -1.29, "O80": -1.22, "O97": -1.33, "O100": -1.34, "O79": -1.26, "Mo65": -0.34}, "their_changes_from_the_clean_stack": {"O92": -0.01, "O80": 0.01, "O97": -0.01, "O100": -0.01, "O79": 0.0, "Mo65": -0.02}, "spin_on_the_near_atoms_muB": 0.0, "shift_of_the_oxide's_bands_eV_by_distance_from_that_interface": {"5 Å": 0.05, "8 Å": 0.05, "11 Å": 0.05, "14 Å": 0.03, "17 Å": 0.02}}}, "run_times": ["search of the defect's forms with the learned potential PET-MAD (243 atoms): 143 s on 16 vCPUs (Intel Xeon).", "relaxation with r²SCAN, 5 runs (243 atoms): 127 to 1,394 s each on 16 vCPUs (AMD EPYC, AMD EPYC 9755, AMD EPYC 9R45, Intel Xeon).", "single point with r²SCAN, 4 runs (243 atoms): 264 to 1,446 s each on 32 vCPUs (AMD EPYC, AMD EPYC 9755, Intel Xeon).", "relaxations with a learned potential, and not DFT (243 atoms): 10 s on one shared H100.", "single point with HSE06 (243 atoms): 222 s on one H200.", "run in the DFT code that needed a larger machine (243 atoms): 2,333 s on 60 vCPUs (AMD EPYC).", "single point with HSE06 (243 atoms): 221 s on one H100.", "single point with LAK, 2 runs (243 atoms): 741 to 887 s each on 32 vCPUs (AMD EPYC, Intel Xeon).", "single point with PBEsol, 2 runs (243 atoms): 430 to 1,132 s each on 32 vCPUs (AMD EPYC, AMD EPYC 9755)."]}